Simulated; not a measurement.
{"formula": "KTl2GaF6", "space_group": "Fm-3m", "property": "band gap", "method": {"name": "HSE06, without phonons or spin–orbit coupling, but for the values that name the coupling", "program": "dft", "known_error": "In our tests on ten halides of Tl or Pb, HSE06 without spin–orbit coupling missed the measured gap by 0.3 eV on average, either way."}, "notes": ["The change that spin–orbit coupling makes to the gap is from HSE06 made self-consistent with it.", "In our tests on five halides of Tl or Pb, HSE06's gap with the coupling was 0.4 to 1.0 eV narrower than the measured one."], "structure": {"cell": {"a": 8.78}, "sites": [["K", "4a", 0, 0, 0], ["Tl", "8c", 0.25, 0.25, 0.25], ["Ga", "4b", 0.5, 0.5, 0.5], ["F", "24e", 0.2843, 0, 0]], "relaxed_in": "r²SCAN", "starting_structure": "a calculated one from the Materials Project"}, "values": {"band_gap_eV": 5.89, "gap_type": "direct", "valence_top_at": "X", "conduction_bottom_at": "X", "least_direct_gap_eV": 5.89, "band_gap_with_spin_orbit_eV": 5.67, "least_direct_gap_with_spin_orbit_eV": 5.67}, "ground_state": {"method": "r²SCAN", "program": "dft", "energy_above_hull_meV_per_atom": 9, "band_gap_eV": 5.05, "band_gap_with_spin_orbit_eV": 4.8, "magnetic_order": "none"}, "notes_on_the_results": {"notes": ["The remaining notes are on the crystal's structure and ground state.", "The crystal lies 9 meV per atom above another structure of this formula, one built by analogy with a form of Rb₂KGaF₆, in space group I4/m."]}, "run_times": {"this_property": ["HSE06 single point with band energies, 3 runs (10 atoms, 3×3×3 k-mesh): from 9 s (bands at 1 k-point) to 10 s (bands at 2 k-points) on 16 vCPUs (Intel Xeon), summing to 29 s.", "HSE06+SOC single point with band energies (10 atoms, 3×3×3 k-mesh, bands at 1 k-point): 52 s on 16 vCPUs (Intel Xeon).", "Together these used 22 vCPU-minutes."]}}